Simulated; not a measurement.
{"formula": "Zr3Ta2C5", "space_group": "R-3m", "property": "optical response and colour of a metal", "method": {"name": "r²SCAN", "program": "dft", "known_error": "In our tests on 21 metals, its reflectance near 633 nm missed the measured one by 4 percentage points in the median, but by 19 to 28 in copper, TiN and AuAl₂, and in an earlier test by 38 in VN."}, "notes": ["The spectrum is that of independent particles, without local fields or spin–orbit coupling. The free electrons' damping isn't calculated, but taken as 0.1 eV. The transitions between bands are smeared by 0.1 eV, and their lifetimes, which would smooth peaks and dips, are left out.", "A reflectance is a flat surface's at normal incidence, and the colour is that of its mirror reflection in daylight. They and ε are means over polarisations. The film is free-standing and has that mean ε, and the sunlight is AM1.5G. The sphere is far smaller than the wavelength, and a value for a range is a mean over photon energy. The dip is the lowest clear local minimum from 390 to 750 nm, and its place is only rough.", "The lowest plasmon is taken as the first energy at which ε₁ rises through zero with an ε₂ under 2, or under 5 if that zero is sharp. The strongest peak of energy loss can lie far higher. Over 8 eV ε₁ often grazes zero, so the plasmon can be many eV wide, and another zero could have counted. Its energy hasn't been tested against measurement."], "values": {"unscreened_plasma_energy_of_free_electrons_eV": 5.16, "polarisation_of_plasmon_and_onset": "none, as they are those of the mean ε", "lowest_plasmon_eV": 17.62, "interband_onset_eV": null, "reflectance_percent": {"450 nm": 38, "550 nm": 31, "633 nm": 27, "650 nm": 27}, "permittivity_at_633_nm": {"ε1": 4.0, "ε2": 5.9}, "dip_in_reflectance": {"wavelength_nm": 630, "reflectance_percent": 27}, "interband_ε2": {"0.5 eV": 39, "0.75 eV": 14, "1 eV": 8.8, "1.25 eV": 6.7, "1.5 eV": 5.7, "2 eV": 5.6, "3 eV": 11, "5 eV": 13}, "colour_CIELAB": {"L*": 62, "a*": -3, "b*": -9, "C*": 10}, "sunlight_absorbed_by_an_opaque_piece_percent": 49, "daylight_through_a_10_nm_film_percent": 49, "width_of_hyperbolic_range_eV": 0.0, "absorption_of_a_small_sphere_in_water_um2_per_um3": {"400 to 700 nm": 12, "700 to 1350 nm": 14}, "mean_interband_ε2_from_800_to_2500_nm": 12}, "structure": {"cell": {"a": 3.25, "c": 39.999}, "sites": [["Zr", "3a", 0, 0, 0], ["Zr", "6c", 0, 0, 0.2008], ["Ta", "6c", 0, 0, 0.3995], ["C", "3b", 0, 0, 0.5], ["C", "6c", 0, 0, 0.0972], ["C", "6c", 0, 0, 0.2984]], "relaxed_in": "r²SCAN", "starting_structure": "a calculated one, made by putting other elements into a structure from the Materials Project or the Crystallography Open Database and relaxing it with the learned potential PET-OMat"}, "ground_state": {"method": "r²SCAN", "program": "dft", "energy_above_hull_meV_per_atom": 6, "magnetic_order": "none"}, "notes_on_the_results": {"notes": ["The free electrons' plasma energy is 5.16 eV (5.2 across c and 5.1 along c). The mean ε₁ first rises through zero at 1.68 eV, but with an ε₂ of 6.1 that is too damped to count as a plasmon. The lowest zero that is sharp, or has little loss, is the plasmon at 17.62 eV.", "Up to 8 eV, the mean ε₂ of the transitions between bands has a local peak of 15 at 4.8 eV. It is already over 1 at 0.3 eV, the lowest energy that is looked at, so no onset is given. A clear window, in which it stays under 1 just above the plasmon, is looked for only where the plasmon lies under 5 eV.", "At 633 nm, depending on the polarisation, it reflects 28% across c and 24% along c, a contrast of 4 points.", "Between 0.5 and 5 eV, a small sphere of it in water absorbs with its most prominent peak at 1.56 eV, where its cross-section for each volume is 26 μm² per μm³ and ε is −3.2 + 5.3i for the polarisation that absorbs most. By 5 eV that cross-section has risen further, to 38. The sphere's plasmon needs ε₁ near −3.5 and a small ε₂.", "From 6.79 eV to 7.02 eV, ε₁ is negative for one polarisation and positive for another, and that is the widest of several such stretches. But to count as hyperbolic it has to be larger in size than ε₂ in both, and no such range is 0.05 eV wide. Within that stretch it comes nearest at 6.90 eV, where ε is 0.43 + 8.8i across c and −0.43 + 9.0i along c."]}, "run_times": {"this_property": ["r²SCAN single point with independent-particle optics (10 atoms, 675 k-points, 65 empty bands): 21 min on 4 vCPUs (AMD EPYC)."]}}